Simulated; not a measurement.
{"formula": "La4Al3O10", "space_group": "I4/mmm", "property": "plasma frequency and Fermi velocity", "method": {"name": "r²SCAN", "program": "The DFT code and BoltzTraP2 26.3.1", "known_error": "In our tests on 28 metals, its plasma frequencies missed the measured ones by 13% in the median and were mostly too high, most of all in the magnets Fe and FeSn, at 1.7 and 2.6 times the measured."}, "notes": ["BoltzTraP2 interpolated the bands from 684 irreducible k-points. The sums over the Fermi surface are at 300 K, without spin–orbit coupling. The plasma frequency is Drude's, unscreened. All electrons are taken to have one mean free path λ, which isn't calculated. Correlations that make electrons heavier are left out."], "values": {"plasma_frequency_eV": 1.58, "rms_fermi_velocity_1e5_m_per_s": 2.71, "resistivity_times_mean_free_path_1e-16_ohm_m2": 66.1, "lowest_plasma_frequency_eV": 0.31, "highest_plasma_frequency_eV": 1.93, "resistivity_times_mean_free_path_along_best_axis_1e-16_ohm_m2": 45.3, "resistivity_times_mean_free_path_along_worst_axis_1e-16_ohm_m2": 824}, "structure": {"cell": {"a": 3.779, "c": 27.734}, "sites": [["La", "4e", 0, 0, 0.2962], ["La", "4e", 0, 0, 0.4318], ["Al", "2a", 0, 0, 0], ["Al", "4e", 0, 0, 0.1372], ["O", "4c", 0, 0.5, 0], ["O", "4e", 0, 0, 0.0685], ["O", "4e", 0, 0, 0.2081], ["O", "8g", 0, 0.5, 0.1368]], "relaxed_in": "r²SCAN", "starting_structure": "a calculated one from the Alexandria database"}, "ground_state": {"method": "r²SCAN", "program": "dft", "energy_above_hull_meV_per_atom": 45, "magnetic_order": "none"}, "notes_on_the_results": {"notes": ["The plasma frequency is 1.93 eV in the ab plane and 0.31 along c, with a root mean square of 1.58. On their own k-mesh, these sums have 0.15 states per eV and atom at the Fermi level.", "The resistivity times λ is 45.3 × 10⁻¹⁶ Ω m² in the ab plane and 824 along c, with a harmonic mean of 66.1."]}, "run_times": {"this_property": ["r²SCAN single point with band energies, 7 runs (17 atoms, 256 k-points): from 8 s (bands at 51 k-points) to 33 s (bands at 684 k-points) on 16 vCPUs (AMD EPYC), summing to 2.0 min.", "BoltzTraP2, band interpolation and Boltzmann transport, 4 runs (17 atoms, 4 bands): from 2 s (51 irreducible k-points) to 5 s (684 irreducible k-points) on 4 vCPUs (AMD EPYC), summing to 12 s.", "Together these used 33 vCPU-minutes."]}}